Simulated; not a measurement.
{"formula": "BaTiV2O8", "space_group": "P-3m1", "property": "pair of antisites", "of": {"defect": "Ti and V on each other's sites", "charge": 0}, "method": {"name": "r²SCAN supercell, relaxed in a fixed cell", "program": "dft", "known_error": "It wasn't checked against measurement; in our tests larger cells changed it by up to 0.52 eV, and may change it by more where the two atoms aren't neighbours or leave their sites."}, "notes": ["Two nearby atoms of unlike elements, from among Ba, Ti and V, were exchanged in a supercell of 96 atoms that repeats every 11.0 Å, and all atoms were relaxed in the fixed cell.", "Only the neutral defect was calculated, though in a crystal with a gap a charged one may cost less.", "The remaining notes are on the crystal's structure and ground state.", "In our tests on thirteen oxides of pentavalent V, the gap in r²SCAN was from 13% narrower than the measured one to 30% wider, and more often wider."], "values": {"energy_to_exchange_two_nearby_atoms_eV": 1.94}, "structure": {"cell": {"a": 5.505, "c": 7.115}, "sites": [["Ba", "1a", 0, 0, 0], ["Ti", "1b", 0, 0, 0.5], ["V", "2d", "1/3", "2/3", 0.2603], ["O", "2d", "1/3", "2/3", 0.029], ["O", "6i", 0.1607, 0.8393, 0.3331]], "relaxed_in": "r²SCAN", "starting_structure": "a calculated one, made by putting other elements into a structure from the Materials Project or the Crystallography Open Database and relaxing it with the learned potential PET-OMat"}, "ground_state": {"method": "r²SCAN", "program": "dft", "energy_above_hull_meV_per_atom": 0, "magnetic_order": "none"}, "notes_on_the_results": {"notes": ["The cheapest pair is Ti–V (3.61 Å), whose exchange takes 1.94 eV.", "The mean distance to the atoms that were nearest to each site goes from 1.94 to 1.86 Å with V on Ti's site (6 O, which end at 1.71 to 1.97 Å) and from 1.71 to 1.81 Å with Ti on V's site (4 O, which end at 1.70 to 1.90 Å). The distances that shorten by 0.4 Å or more, to under 3.6 Å, are 2 Ba–O from 3.19 to 2.74 Å and 4 O–O from 4.01 to 3.56 Å.", "The crystal's gap in r²SCAN is 2.67 eV, and the swap leaves 6.0 empty states in it, about 2.1 eV above the valence band.", "The swap is set against the supercell relaxed without it, which lies 0.12 eV under the undistorted crystal. A learned potential (PET-OMat) finds the crystal itself ready to distort, as DFT does, so DFT started from the undistorted crystal. Other minima weren't looked for, and one may be lower. Also relaxed: Ba–Ti (3.56 Å), 2.46 eV higher; Ba–V (3.68 Å), 5.89 eV higher."]}, "run_times": {"this_property": ["The learned potential PET-OMat, relaxations of a supercell with an antisite pair (96 atoms, 3 defect positions): 1.8 min on 16 vCPUs (AMD EPYC).", "r²SCAN relaxation in a fixed cell, 4 runs (96 atoms, 9 k-points): from 82 s (13 steps) to 4.1 min (28 steps) on 16 vCPUs (AMD EPYC), summing to 9.6 min.", "r²SCAN single point, 8 runs (96 atoms): from 35 s to 76 s (both of those: 9 k-points, spin-polarised) on 16 vCPUs (AMD EPYC), summing to 7.3 min.", "r²SCAN single point, 2 runs (12 atoms): 6 s (144 k-points) and 6 s (72 k-points) on 4 vCPUs (AMD EPYC).", "Together these used 5.0 vCPU-hours.", "Its runs, timed or not, include those on the perfect crystal."]}}